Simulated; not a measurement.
{"formula": "C18H13Br3N2O", "space_group": "P-1", "property": "band gap", "method": {"name": "HSE06, without phonons or spin–orbit coupling, but for the values that name the coupling", "program": "dft", "known_error": ""}, "notes": ["HSE06's band edges were sought on its k-mesh, at points where the ground state's bands lie at or near their edges, and where its own levels pointed to a narrower gap. So a place that symmetry doesn't fix is usually taken from those bands, and is only rough.", "Coordinates of k are in the reciprocal axes of the conventional cell."], "structure": {"cell": {"a": 8.115, "b": 10.159, "c": 10.713, "alpha": 74.7, "beta": 87.7, "gamma": 81.39}, "sites": [["C", "2i", 0.0114, 0.2853, 0.2119], ["C", "2i", 0.0218, 0.791, 0.5511], ["C", "2i", 0.0512, 0.845, 0.1291], ["C", "2i", 0.0743, 0.6012, 0.1457], ["C", "2i", 0.0746, 0.7735, 0.6854], ["C", "2i", 0.089, 0.3994, 0.8137], ["C", "2i", 0.1186, 0.1509, 0.8343], ["C", "2i", 0.1461, 0.7246, 0.1195], ["C", "2i", 0.158, 0.2256, 0.4623], ["C", "2i", 0.173, 0.3404, 0.2189], ["C", "2i", 0.1883, 0.2767, 0.8023], ["C", "2i", 0.2055, 0.3453, 0.3575], ["C", "2i", 0.2215, 0.0275, 0.8282], ["C", "2i", 0.2906, 0.474, 0.0356], ["C", "2i", 0.3571, 0.2747, 0.7627], ["C", "2i", 0.3641, 0.3257, 0.0676], ["C", "2i", 0.3855, 0.0281, 0.791], ["C", "2i", 0.4533, 0.1529, 0.7574], ["H", "2i", 0.0322, 0.7031, 0.8854], ["H", "2i", 0.0527, 0.885, 0.4848], ["H", "2i", 0.1067, 0.9393, 0.1091], ["H", "2i", 0.1274, 0.4373, 0.3728], ["H", "2i", 0.1451, 0.493, 0.7926], ["H", "2i", 0.1681, 0.9322, 0.8541], ["H", "2i", 0.1838, 0.2371, 0.5575], ["H", "2i", 0.1917, 0.8077, 0.698], ["H", "2i", 0.2761, 0.7224, 0.0924], ["H", "2i", 0.4089, 0.3709, 0.7368], ["H", "2i", 0.4177, 0.8476, 0.2737], ["H", "2i", 0.4641, 0.9338, 0.7853], ["H", "2i", 0.4606, 0.2839, 0.0102], ["O", "2i", 0.3228, 0.5685, 0.9454], ["N", "2i", 0.1726, 0.4794, 0.1306], ["N", "2i", 0.3027, 0.2522, 0.1686], ["Br", "2i", 0.1705, 0.6471, 0.4829], ["Br", "2i", 0.2934, 0.0485, 0.4581], ["Br", "2i", 0.4326, 0.3767, 0.3803]], "relaxed_in": "r²SCAN+rVV10", "starting_structure": "a measured one from the Crystallography Open Database"}, "values": {"band_gap_eV": 3.29, "gap_type": "indirect", "valence_top_at": "Γ", "conduction_bottom_at": "zone-boundary point k = (0.5, 0, 0.5)", "least_direct_gap_eV": 3.35, "least_direct_gap_at": "near k = (0.42, 0.07, 0.29)", "band_gap_with_spin_orbit_eV": 3.29}, "ground_state": {"method": "r²SCAN+rVV10", "program": "dft", "energy_above_hull_meV_per_atom": 307, "band_gap_eV": 2.51, "magnetic_order": "none"}, "notes_on_the_results": {"notes": ["Spin–orbit coupling doesn't change the gap in r²SCAN on this structure, and so is taken not to change HSE06's.", "The remaining notes are on the crystal's structure and ground state.", "Its volume ends 5% smaller than in the measured structure from which it began. The calculation leaves out thermal and zero-point expansion."]}, "run_times": {"this_property": ["HSE06 single point with band energies (74 atoms, 12 k-points, bands at 7 k-points): 43 s on 32 vCPUs (Intel Xeon).", "r²SCAN single point, 2 runs (74 atoms): 13 s (12 k-points) and 37 s (54 k-points) on 16 vCPUs (Intel Xeon).", "r²SCAN single point with band energies, 3 runs (74 atoms, 12 k-points): from 21 s (bands at 15 k-points) to 46 s (bands at 69 k-points) on 16 vCPUs (Intel Xeon), summing to 98 s.", "r²SCAN+SOC single point with band energies (74 atoms, 12 k-points, with a search for the band edges over many further k-points): 46 s on 16 vCPUs (Intel Xeon).", "Together these used 75 vCPU-minutes.", "Of these, the runs added for a study of the band edges with spin–orbit coupling (methods run: r²SCAN, r²SCAN+SOC) used 52 vCPU-minutes.", "A calculation may also rest on runs that weren't added for it."]}}